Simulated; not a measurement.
{"material": "amorphous Nb₅₀Ti₅₀ oxide", "family": "optical oxide films and glasses", "design": {"base": "Ti", "second": "Nb", "second_percent": 50, "third": null, "third_percent": 0, "fourth": null, "fourth_percent": 0}, "nominal_atomic_percent": {"Nb": 15.38, "O": 69.23, "Ti": 15.38}, "method": "One cell of this glass, which learned potentials quenched from the melt and DFT then relaxed. One cell's values scatter about the glass's. Springs kept the hot anions from pairing. So fast a quench leaves more disorder than a real glass has, and the composition may really crystallise or unmix. VASP then calculated the cells in r²SCAN+rVV10 at one k-point, without spin. A cell counts as relaxed if no force is over 0.15 eV/Å. A learned potential proposes how the ions follow a strain or a field, and directions in which it slides are pinned. That can leave one cell's modulus a fifth too high. The moduli are Voigt's averages, an upper bound. Neighbours are counted within 1.32 times the cation's usual distance to its three nearest anions, and their means are over the cations. The mean bond length averages each kind of bond's median. The formation energy is from the elements' crystals and molecules, whose runs had their own cutoff and k-meshes, with no correction. The electrons' responses are plain r²SCAN's. The spectrum is of independent electrons on a finer mesh, with the empty bands raised by HSE06's shift. Tauc's line is fitted where α is 30,000 to 200,000 per cm, and no gap is given where it ends well below the cells' lowest transitions. The index is at 633 nm, from ε∞ in a finite field, with that spectrum's dispersion.", "check_against_measurements": {"summary": "Against measurements on dense films and bulk glasses of oxides and oxynitrides, this method's mean error, and its root-mean-square error in a change, were: density 1% low and 5% (45 cases); Young's modulus 18% low and 21% (29 cases); index 1% high and 3% (34 cases); dielectric constant κ 3% low and 37% (76 cases); Tauc gap 13% low and 23% (31 cases, and 1 with no value). Over amorphous materials of all sorts, they were 1% high and 2% for 50 bond lengths, and 1% high and 13% for 53 coordination numbers. No formation energy or thermal conductivity was compared.", "properties": {"density": {"bar": "met", "least_change_taken_as_resolved": "12%"}, "Young's modulus": {"bar": "missed, with an error in a change of 21% (23% among films), against a bar of 11% and 64% for predicting no change", "least_change_taken_as_resolved": "26%"}, "refractive index": {"bar": "missed, with an error in a change of 4.1% among films, against a bar of 3.5% and 19% for predicting no change", "least_change_taken_as_resolved": "7%"}, "dielectric constant κ": {"bar": "missed, with an error in a change of 37% (45% among films), against a bar of 15% and 90% for predicting no change", "least_change_taken_as_resolved": "57%"}, "Tauc gap": {"bar": "missed, with an error in a change of 23%, against a bar of 9% and 39% for predicting no change", "least_change_taken_as_resolved": "26%"}, "mean bond length": {"bar": "missed, with an error in a change of 2.7% among films, against a bar of 2% and 22% for predicting no change", "least_change_taken_as_resolved": "4%"}, "mean coordination number": {"bar": "missed, with an error in a change of 13% (15% among films), against a bar of 10% and 69% for predicting no change", "least_change_taken_as_resolved": "17%"}}}, "atoms_in_the_cell": {"Nb": 16, "O": 72, "Ti": 16}, "density_g_per_cm3": 4.309, "youngs_modulus_gpa": 93.71, "mean_coordination": 5.625, "mean_bond_length_angstrom": 1.956, "formation_energy_ev_per_atom": -3.043, "bulk_modulus_gpa": 71.566, "shear_modulus_gpa": 36.555, "failures": [], "structure_from_the_learned_potential": {"cubic_cell_side_angstrom": 10.931, "positions_angstrom": {"Nb": [[3.773, 5.372, 5.79], [5.139, 0.412, 5.565], [6.99, 10.804, 2.986], [3.634, 6.618, 9.231], [10.59, 7.917, 1.98], [0.946, 9.835, 7.703], [2.646, 9.816, 1.288], [9.9, 9.642, 10.054], [5.705, 3.938, 10.01], [1.538, 4.892, 0.933], [8.91, 10.382, 5.697], [7.588, 3.732, 1.818], [9.246, 5.965, 10.238], [7.076, 3.695, 5.218], [4.322, 10.242, 8.711], [2.44, 1.909, 6.454]], "O": [[0.45, 8.586, 8.965], [1.932, 8.718, 6.469], [8.883, 10.341, 3.634], [5.778, 3.217, 2.619], [5.353, 5.564, 9.045], [3.596, 8.338, 8.523], [8.968, 7.338, 2.65], [6.987, 5.327, 2.88], [9.763, 2.615, 8.982], [2.558, 8.14, 3.785], [1.994, 6.102, 5.109], [10.659, 10.901, 8.907], [6.924, 7.777, 0.859], [2.222, 3.713, 5.942], [4.492, 6.963, 5.265], [8.011, 2.785, 6.407], [1.885, 2.467, 8.385], [2.061, 0.591, 0.185], [3.36, 1.392, 4.822], [5.499, 4.822, 0.715], [4.398, 9.769, 5.009], [6.946, 2.779, 0.181], [7.09, 1.153, 9.182], [10.604, 4.088, 4.634], [10.621, 1.395, 1.8], [2.241, 5.827, 10.222], [0.169, 8.817, 3.571], [8.497, 6.042, 8.594], [7.069, 3.775, 8.562], [5.632, 2.398, 5.206], [3.109, 5.175, 1.742], [5.905, 9.318, 9.567], [10.719, 6.764, 5.697], [5.104, 6.869, 2.769], [8.502, 9.023, 9.043], [8.21, 3.189, 3.766], [0.239, 4.558, 7.604], [1.579, 8.409, 1.071], [8.882, 0.196, 10.772], [0.982, 3.506, 2.351], [7.743, 5.371, 5.967], [3.212, 5.709, 7.562], [4.491, 0.847, 9.777], [1.074, 0.778, 6.477], [7.71, 1.367, 2.009], [8.743, 0.594, 7.11], [5.476, 4.646, 6.415], [5.31, 0.664, 3.381], [10.297, 9.691, 1.233], [10.551, 9.615, 6.191], [7.948, 8.952, 6.289], [10.451, 1.273, 4.244], [6.399, 10.419, 1.068], [0.423, 6.143, 1.774], [3.717, 9.666, 10.662], [9.412, 3.64, 1.751], [6.354, 7.32, 7.585], [4.083, 1.02, 7.169], [10.759, 4.833, 10.336], [9.837, 7.625, 10.91], [6.615, 8.884, 3.341], [7.008, 0.175, 5.048], [8.01, 5.188, 0.369], [4.07, 3.207, 9.82], [3.265, 2.17, 2.127], [4.092, 4.33, 4.034], [4.265, 9.216, 2.085], [2.419, 10.774, 8.622], [1.64, 0.037, 2.59], [5.716, 10.189, 7.262], [4.504, 7.236, 10.833], [1.605, 3.023, 10.842]], "Ti": [[7.285, 0.835, 0.121], [7.103, 7.281, 2.531], [10.658, 10.904, 2.933], [0.361, 3.526, 9.022], [4.896, 5.102, 2.45], [10.219, 2.914, 3.326], [4.384, 2.409, 3.494], [4.272, 8.279, 3.882], [7.003, 8.907, 7.907], [1.12, 7.887, 5.087], [5.364, 8.726, 0.385], [1.529, 1.842, 1.56], [8.206, 2.098, 8.183], [0.544, 5.106, 5.831], [2.835, 1.693, 9.793], [6.897, 5.554, 7.551]]}}, "structure_relaxed_by_dft": {"cubic_cell_side_angstrom": 10.947, "positions_angstrom": {"Nb": [[3.785, 5.372, 5.804], [5.151, 0.408, 5.591], [6.997, 10.809, 2.986], [3.649, 6.625, 9.261], [10.59, 7.918, 1.981], [0.927, 9.855, 7.715], [2.648, 9.831, 1.306], [9.922, 9.663, 10.075], [5.721, 3.929, 10.023], [1.536, 4.88, 0.928], [8.922, 10.445, 5.697], [7.598, 3.722, 1.823], [9.263, 5.984, 10.271], [7.057, 3.735, 5.212], [4.309, 10.246, 8.733], [2.457, 1.913, 6.464]], "O": [[0.442, 8.602, 8.985], [1.923, 8.741, 6.456], [8.871, 10.311, 3.625], [5.783, 3.196, 2.599], [5.351, 5.551, 9.048], [3.598, 8.356, 8.537], [8.974, 7.326, 2.662], [6.983, 5.31, 2.92], [9.779, 2.642, 8.985], [2.592, 8.172, 3.77], [2.009, 6.103, 5.087], [10.675, 10.927, 8.913], [6.937, 7.781, 0.877], [2.27, 3.727, 5.955], [4.51, 6.966, 5.252], [7.978, 2.826, 6.416], [1.893, 2.474, 8.398], [2.071, 0.59, 0.198], [3.374, 1.369, 4.833], [5.555, 4.819, 0.708], [4.436, 9.781, 5.01], [6.979, 2.779, 0.166], [7.079, 1.172, 9.176], [10.65, 4.065, 4.63], [10.63, 1.397, 1.842], [2.251, 5.816, 10.233], [0.168, 8.823, 3.579], [8.497, 6.077, 8.632], [7.102, 3.809, 8.59], [5.629, 2.403, 5.209], [3.128, 5.153, 1.718], [5.921, 9.346, 9.586], [10.753, 6.77, 5.694], [5.115, 6.868, 2.748], [8.519, 9.05, 9.069], [8.223, 3.182, 3.771], [0.265, 4.567, 7.602], [1.562, 8.446, 1.056], [8.901, 0.218, 10.774], [0.975, 3.509, 2.329], [7.738, 5.391, 5.983], [3.226, 5.756, 7.556], [4.488, 0.838, 9.807], [1.086, 0.789, 6.484], [7.714, 1.359, 2.015], [8.762, 0.642, 7.116], [5.482, 4.641, 6.43], [5.317, 0.663, 3.383], [10.29, 9.717, 1.252], [10.543, 9.669, 6.238], [7.96, 9.013, 6.316], [10.379, 1.232, 4.276], [6.435, 10.423, 1.061], [0.434, 6.168, 1.755], [3.726, 9.672, 10.686], [9.428, 3.62, 1.749], [6.356, 7.34, 7.61], [4.096, 1.037, 7.192], [10.777, 4.85, 10.347], [9.846, 7.651, 10.946], [6.593, 8.88, 3.355], [7.026, 0.191, 5.049], [8.041, 5.199, 0.402], [4.069, 3.207, 9.863], [3.25, 2.167, 2.151], [4.124, 4.333, 4.029], [4.286, 9.215, 2.068], [2.419, 10.796, 8.633], [1.635, 0.038, 2.6], [5.719, 10.212, 7.282], [4.533, 7.233, 10.838], [1.596, 3.023, 10.855]], "Ti": [[7.3, 0.838, 0.1], [7.106, 7.276, 2.547], [10.658, 10.892, 2.945], [0.373, 3.536, 9.027], [4.899, 5.098, 2.44], [10.187, 2.889, 3.335], [4.396, 2.4, 3.516], [4.319, 8.283, 3.88], [7.016, 8.932, 7.923], [1.162, 7.889, 5.069], [5.38, 8.75, 0.385], [1.53, 1.837, 1.575], [8.211, 2.125, 8.188], [0.55, 5.116, 5.824], [2.84, 1.701, 9.815], [6.908, 5.58, 7.585]]}}, "run_times": ["melt and quench on the learned potential PET-MAD-S 1.6 (with VASP's single points, to correct its pressure), 6 runs (104 atoms): 4,145 to 6,263 s each on 4 vCPUs (AMD EPYC, Intel Xeon).", "r²SCAN+rVV10 relaxation in VASP, 6 runs (104 atoms): 454 to 1,644 s each on 16 vCPUs (AMD EPYC, Intel Xeon).", "r²SCAN response to a field in VASP, 4 runs (104 atoms): 1,837 to 4,402 s each on 16 vCPUs (AMD EPYC, Intel Xeon).", "r²SCAN response to a field in VASP (again, by damped steps, as the Born charges had missed their sum rule) (104 atoms): 4,666 s on 16 vCPUs (AMD EPYC).", "r²SCAN+rVV10 force constants in VASP, 4 runs (104 atoms): 670 to 1,038 s each on 16 vCPUs (AMD EPYC, Intel Xeon).", "r²SCAN+rVV10 elastic constants in VASP, 6 runs (104 atoms): 879 to 4,014 s each on 16 vCPUs (AMD EPYC, Intel Xeon).", "HSE06 levels in VASP, 4 runs (104 atoms): 205 to 499 s each on 16 vCPUs (AMD EPYC, Intel Xeon).", "r²SCAN optical spectrum in VASP, 4 runs (104 atoms): 530 to 1,083 s each on 16 vCPUs (AMD EPYC, Intel Xeon)."]}